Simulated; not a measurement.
{"formula": "Sr2CuTeO6", "space_group": "I4/m", "property": "surface energy and band edges", "of": {"face": "(0 0 1)", "terminations": ["CuTeO4, with O at 1.92 Å beneath it as cut", "O, with 2 Sr at 0.22 Å beneath it as cut"]}, "method": {"name": "r²SCAN on a slab, with HSE06 for the band edges that are marked so", "program": "dft"}, "notes": ["The cut breaks 27.3 Sr–O (2.63 to 3.14 Å), 3.4 Cu–O (2.36 Å) and 3.4 Te–O (1.92 Å) bonds per nm², for the two new faces together.", "The slab's two sides differ, so its energy and stress are their means, and any pair of numbers is in the order of the terminations.", "The slab is bare and stoichiometric. A learned potential (PET-OMat) chose its cut and starting positions, from which r²SCAN relaxed it, with its middle held.", "The values leave out spin–orbit coupling.", "The remaining notes are on the crystal's structure and ground state.", "r²SCAN can choose the wrong magnetic order, or give one to a crystal that really has none."], "caution": "Some of these results are doubtful; see the notes after them.", "values": {"mean_surface_energy_J_per_m2": null, "ionisation_energy_eV": null, "electron_affinity_eV": null}, "structure": {"cell": {"a": 5.415, "c": 8.564}, "sites": [["Sr", "4d", 0, 0.5, 0.25], ["Cu", "2a", 0, 0, 0], ["Te", "2b", 0, 0, 0.5], ["O", "4e", 0, 0, 0.2762], ["O", "8h", 0.2017, 0.3025, 0]], "relaxed_in": "r²SCAN", "starting_structure": "a measured one from the Crystallography Open Database", "slab": {"atoms": 100, "thickness_A": 21.4, "surface_cell": {"a": 7.66, "b": 7.66, "gamma": 90.0}}}, "ground_state": {"method": "r²SCAN", "program": "dft", "energy_above_hull_meV_per_atom": 0, "magnetic_order": "antiferromagnetic"}, "notes_on_the_results": {"notes": ["The slab, or the cell that it's set against, may not have kept the crystal's state of spins and orbitals, since the slab has under a quarter of that cell's gap. So its figures are unreliable, and none is given as a value.", "The remaining notes are on the crystal's structure and ground state.", "Without a U, the gap in r²SCAN of a compound with moments on an open d shell can be several times too narrow."], "on_the_method": {"known_error": "None applies, since it gives no value."}}, "run_times": {"this_property": ["The learned potential PET-OMat, first guess at the structure, which DFT may not use (20 atoms): 12 s on 4 vCPUs (AMD EPYC).", "The learned potential PET-OMat, screening and relaxations of candidate slabs, 4 runs: from 92 s (at most 96 atoms, 1 face) to 12 min (at most 200 atoms, 6 faces) on 16 vCPUs (AMD EPYC), summing to 20 min.", "r²SCAN relaxation in a fixed cell, 8 runs (spin-polarised, cell with vacuum): from 50 s (60 atoms, 9 k-points, 7 steps) to 4.9 min (100 atoms, 25 k-points, 7 steps) on 16 vCPUs (AMD EPYC), summing to 15 min.", "r²SCAN single point, 15 runs (spin-polarised): from 9 s (20 atoms, 54 k-points) to 9.7 min (100 atoms, 64 k-points, cell with vacuum) on 16 vCPUs (AMD EPYC), summing to 28 min.", "r²SCAN single point with band energies, 3 runs (spin-polarised, cell with vacuum): from 3.2 min (100 atoms, 9 k-points, bands at 20 k-points) to 10 min (100 atoms, 64 k-points, bands at 20 k-points) on 16 vCPUs (AMD EPYC), summing to 19 min.", "r²SCAN single point with band energies (20 atoms, 30 k-points, bands at 1 k-point, spin-polarised): 12 s on 4 vCPUs (AMD EPYC).", "HSE06 single point with band energies (20 atoms, 30 k-points, bands at 6 k-points, spin-polarised): 63 s on 16 vCPUs (Intel Xeon).", "HSE06 single point, 3 runs (spin-polarised, cell with vacuum): from 2.6 min (60 atoms, 4 k-points) to 10 min (60 atoms, 9 k-points) on 16 vCPUs (AMD EPYC), summing to 19 min.", "Together these used 27 vCPU-hours.", "These runs were for 4 cuts of its faces together."]}}